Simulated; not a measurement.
{"property": "adsorption energy", "adsorbate": "H2S", "adsorbate_name": "hydrogen sulfide", "adsorbate_formula": "H2S", "surface": "bare tetragonal SrTiO₃(001), SrO-ended", "series": ["Adsorption of the hydrides of Si, P, S and Cl on bare tetragonal SrTiO₃(001), SrO-ended, changing the element", "Adsorption of H2S on bare TiO₂ and SrTiO₃, changing the form and face"], "definition": "The energy of the slab with one adsorbate, less those of the relaxed clean slab and the free adsorbate, so that a negative one means binding. It has no zero-point, thermal or spin–orbit term.", "method": "Plane-wave PAW DFT, with a dipole correction and Gaussian smearing of 0.01 eV, extrapolated to none. r²SCAN+rVV10 relaxed the slabs at a cutoff of 570 eV with a shifted 2×2 mesh. rev-vdW-DF2, RPBE-D3, HSE06-D3 and ωB97M-V are self-consistent single points on those structures, at 510 eV (570 for ωB97M-V). D3 is the dftd3 library's, with zero damping for RPBE and Becke–Johnson damping for HSE06. The free adsorbate is in a box, at Γ. The DFT code's cutoffs are the middle of a smooth edge, and its single points have its search for lower electronic states. The slab's runs have no spin, and that with the adsorbate was tested for a magnetic state.", "slab": "The slab was cut from the bulk crystal, with 5 planes, of which the lowest 2 are held. Its back is bare and relaxed. Its cell has 24 Sr, 56 O and 16 Ti, and one adsorbate on one side, which is 0.83 per nm².", "search": "The learned potential PET-MAD with D3 proposed poses from 80 starts and 24 further moves, and a second search proposed other sites for a product. DFT took a few steps in 14 trials, and went on to relax 6. The search was for the whole molecule, and didn't look for its reactions, whose products may lie much lower. Starts were put in contact, so a barrier may lie between the gas and a structure here.", "known_errors": "Against 25 measured energies of small molecules on bare MgO, TiO₂ and ZnO, r²SCAN+rVV10 passed our check. It missed them by 0.12 eV on average (20% of their mean), always binding too strongly, and changes between like cases by 0.08 eV (23%). The other methods' errors in the energies were 9% in rev-vdW-DF2, 17% in RPBE-D3, 24% in HSE06-D3 and 19% in ωB97M-V. None of those adsorbates had S, so this case counts as unchecked. In 76 adsorptions of molecules on silicon and, less often, its oxide and nitride, mostly weak ones, the mean differences from our values corrected to CCSD(T) were 8% (0.05 eV) for r²SCAN+rVV10, 10% for rev-vdW-DF2, 12% for ωB97M-V, 15% for RPBE-D3 and 17% for HSE06-D3. In 70 random cases, two searches that were at least as thorough as this one differed by over 0.05 eV in five (by up to 1.2 eV, or about 50%), and in a sixth only one of them found a minimum with the molecule whole. So a lower structure is missed in a few per cent or more. In 25 cases, 1.3 to 2 times the area moved the energy by 0.02 eV on average (1%), and 0.19 at most. In 27 cases on nine crystalline faces, a slab half as thick again moved it by 0.01 eV on average (1%) and 0.08 at most, but on rutile TiO₂(110) the thickness moved it by up to 0.3 eV (12%).", "notes": ["This slab is the plain cut of the crystal's low-temperature form, and leaves out any reconstruction of the real face."], "adsorption_energy_eV": {"r²SCAN+rVV10": -0.47, "rev-vdW-DF2": -0.41, "RPBE-D3": -0.32, "HSE06-D3": -0.55, "ωB97M-V": -0.44}, "agreement": "The 5 functionals agree on the sign. They span 0.23 eV, or 49% of r²SCAN+rVV10's value.", "lower_product_from_another_start": {"about": "So in r²SCAN+rVV10 the whole adsorbate is at best metastable. The barrier to this wasn't calculated and may be high, and other products may lie lower.", "binding": "It is split into SH (bonded to the surface's Sr) and H (bonded to the surface's O). Within the adsorbate 1 S–H bond opened.", "energy_from_the_same_zero_eV": {"r²SCAN+rVV10": -1.95, "rev-vdW-DF2": -1.76, "RPBE-D3": -1.94, "HSE06-D3": -2.15, "ωB97M-V": -1.98}}, "in_r²SCAN+rVV10": {"geometry": {"about": "A bond here is a distance within 0.4 Å of the sum of two covalent radii, or 0.3 Å with H.", "binding": "Its S is bonded to 2 Sr of the surface.", "bonds_to_the_surface": {"adsorbate S (which had bonds to 2 H) to surface Sr (which had bonds to 8 O)": {"ang": [3.25, 3.25], "bond_index_ICOBI": [0.08, 0.08]}}, "height_of_its_lowest_S_over_the_outermost_O_and_Sr_ang": 2.46, "its_most_changed_bonds_free_and_adsorbed_ang": {"S–H": [[1.341, 1.352], [1.341, 1.338]]}, "angles_free_and_adsorbed_deg": {"at its bonded S": [[91.9], [93.6]]}, "largest_move_in_the_slab_but_for_H_ang": {"O": 0.07}, "shortest_distance_to_its_periodic_images_ang": 9.88}, "parts_of_the_energy_eV": {"straining_the_slab": 0.02, "straining_the_adsorbate": 0.01, "joining_the_two_in_those_shapes": -0.5}, "rVV10's_term_within_the_whole_eV": -0.14, "bader_charges_e": {"net_on_the_adsorbate's_atoms": -0.04, "at_its_closest_bonds_before_and_after": {"adsorbate S (which had bonds to 2 H)": [0.06, 0.03], "surface Sr (which had bonds to 8 O)": [1.61, 1.61]}}, "dipole_of_the_free_adsorbate_debye": 1.01, "shift_of_the_vacuum_level_on_adsorption_eV": -0.17, "vibrations": {"about": "Harmonic and unscaled. The slab is fixed but for atoms bonded to the adsorbate (unless 6.5 or more times as heavy as their partner), so some modes are partly the slab's. The zero-point change is with all of it fixed. The adsorbed list has only modes with over 12% of their kinetic energy on the adsorbate. Modes against the surface are rough, and those under 100 cm⁻¹ aren't listed.", "free_per_cm": [2717, 2702, 1202], "adsorbed_per_cm": [2722, 2598, 1180, 482, 293, 265, 100], "change_of_zero_point_energy_on_adsorption_eV": 0.07}, "structure": {"about": "In Å, from the slab's nearest atom, with z along the outward normal.", "cell_ang": [[11.005, 0.0, 0.0], [0.0, 11.005, 0.0], [0.0, 0.0, 25.0]], "adsorbate": ["S -1.09 1.09 2.34", "H -1.42 1.43 3.61", "H -0.18 0.19 2.74"], "nearest_atoms_of_the_slab": ["O 0.00 0.00 0.00", "Sr -0.03 2.83 -0.19", "Sr -2.83 0.03 -0.19", "O -2.85 2.84 -0.02", "Sr 2.70 0.05 -0.22", "Sr -0.05 -2.70 -0.21", "O -1.48 1.37 -1.92", "Ti -0.05 0.05 -1.93", "O 2.70 2.81 -0.02", "O -2.81 -2.71 -0.02"]}}, "orbital_levels_from_the_vacuum_eV": {"about": "A thin slab's edges differ from a thick crystal's, and may be those of either face. An empty level within 1.2 eV of the vacuum is left out.", "r²SCAN+rVV10": {"clean_slab_over_the_whole_zone": {"highest_filled": -4.12, "lowest_empty": -1.72}, "free_adsorbate": {"highest_filled": -6.54}, "clean_slab_on_the_mesh": {"highest_filled": -4.13, "lowest_empty": -1.39}, "with_the_adsorbate_on_the_mesh": {"highest_filled": -3.96, "lowest_empty": -1.22, "shares_of_those_on_the_adsorbate": [0.0, 0.0]}}, "HSE06": {"clean_slab_over_the_whole_zone": {"highest_filled": -4.76, "lowest_empty": -1.23}, "free_adsorbate": {"highest_filled": -7.17}, "with_the_adsorbate_on_the_mesh": {"highest_filled": -4.58, "shares_of_those_on_the_adsorbate": [0.0]}}}, "runs_below": "They are those on the slab with its adsorbate, and any that ran out of memory. The references' had like inputs, and are left out with their warnings. The first steps were stopped after six on purpose, which the DFT code can call a failure.", "run_times": ["search for poses with the learned potential PET-MAD-S 1.6.0 and D3 (99 atoms): 817 s on 16 vCPUs (AMD EPYC).", "r²SCAN+rVV10 first steps from several poses in the DFT code, 4 runs (99 atoms): 327 to 657 s each on 8 vCPUs (AMD EPYC).", "r²SCAN+rVV10 relaxation, 5 runs (99 atoms): 159 to 382 s each on 8 vCPUs (AMD EPYC).", "relaxations with a learned potential, and not DFT (99 atoms): 23 s on one shared H100.", "r²SCAN+rVV10 forces at displaced structures, for vibrations, in the DFT code (99 atoms): 1,707 s on 8 vCPUs (AMD EPYC).", "r²SCAN+rVV10 single point, 2 runs (99 atoms): 291 to 581 s each on 16 vCPUs (AMD EPYC, Intel Xeon).", "rev-vdW-DF2 and RPBE single points, 2 runs (99 atoms): 131 to 172 s each on 8 vCPUs (AMD EPYC).", "HSE06 single point, 2 runs (99 atoms): 23 to 26 s each on one H200.", "ωB97M-V single point, 2 runs (99 atoms): 57 to 68 s each on one H200."]}